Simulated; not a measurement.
{"formula": "Mg3RhIn3Ge2", "space_group": "P-62m", "property": "band gap", "method": {"name": "HSE06, without phonons or spin–orbit coupling", "program": "dft", "known_error": "In our tests HSE06 closed several narrow gaps, of up to 0.3 eV, and an optical one of 0.75 eV. A zero can also be false where the real crystal has a lower symmetry."}, "values": {"band_gap_eV": 0.0, "band_gap_with_spin_orbit_eV": null}, "structure": {"cell": {"a": 7.324, "c": 3.923}, "sites": [["Mg", "3f", 0.3838, 0, 0], ["Rh", "1a", 0, 0, 0], ["In", "3g", 0.7439, 0, 0.5], ["Ge", "2d", "1/3", "2/3", 0.5]], "relaxed_in": "r²SCAN", "starting_structure": "a calculated one from the Alexandria database"}, "ground_state": {"method": "r²SCAN", "program": "dft", "energy_above_hull_meV_per_atom": 102, "band_gap_eV": 0.0, "magnetic_order": "none"}, "notes_on_the_results": {"notes": ["HSE06 with spin–orbit coupling wasn't run, since so plain a metal would have no gap with it either."]}, "run_times": {"this_property": ["HSE06 single point with band energies (9 atoms, 112 k-points, bands at 6 k-points): 45 s on 16 vCPUs (AMD EPYC)."]}}